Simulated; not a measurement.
{"material": "A free film of anatase (I4₁/amd) TiO2 with (101) faces, 6 layers of cations thick, in a 2×1 cell, at its crystal's own lattice, bare, doped with 1 × (1 Ce for Ti) in the cell", "series": ["A free film of anatase (I4₁/amd) TiO2 with (101) faces, 6 layers of cations thick, in a 2×1 cell, at its crystal's own lattice, bare, doped with 1 × (a dopant's neutral group) in the cell. What changes is the dopant.", "A free film of TiO2, 6 layers of cations thick, with 4 in each, at its crystal's own lattice, doped with 1 × (1 Ce for Ti) in the cell. What changes is the phase and its face."], "method": "Plane-wave PAW DFT in VASP 6.6.1, with static nuclei and a 600 eV cutoff, on a neutral periodic film of Ti23CeO48 with 14 Å of vacuum and a dipole correction. It was cut from the crystal's r²SCAN+rVV10 structure (indexed on a cell of 3.775, 3.775 and 9.530 Å at 90.0°, 90.0° and 90.0°), with a face of 7.549 × 5.462 Å at 69.8°. Energies are on a 1×3 k-mesh that is shifted off Γ. Levels are on a 2×2 one with Γ, which can miss a band's edge, and so are HSE06's energies, as differences from r²SCAN+rVV10's. One-shot HSE06 is HSE06's energy and levels on r²SCAN+rVV10's orbitals, without self-consistency. There is no vibrational energy, substrate or electrode. The cell has 24 cation sites, 4 in each layer, so the dopants aren't dilute. At each depth the learned potential PET-MAD, with an electrostatic term of ours, searched their sites and surroundings, from the undoped film's r²SCAN+rVV10 structure. The dopants stay in the named layers of cations, or for an anion beside them, and anything that only balances their charge may lie about a layer further. The middle is only 2 layers under a face's, so it isn't the bulk. It is both central layers, which dopants may share, so the sign of the vacuum's step there can depend on which the search took. r²SCAN+rVV10 relaxed the lowest few, with every atom free and steps from PET-MAD, and the other functionals' values are single points on the lowest that keeps the phase, or failing that the lowest. For the solution energy the undoped film takes up 1 cation of fluorite CeO2 and gives off 1 cation of rutile TiO2. By our own mark, a doped film keeps its phase if the bonds of the half of its cations that lie furthest from the dopants are, as vectors, within 0.16 Å of the undoped film's on average.", "known_errors": ["r²SCAN+rVV10's segregation energies, against 4 estimated from annealed surfaces (Y in ZrO2 and Al2O3, Ca in MgO and Mg in Al2O3): 143% off on average (our mark is 50%), and 3 are too large in size; 4 of 4 have the right sign. This missed our marks. Their trends across dopants, and the solution energies, are unchecked.", "The crystals' ionisation energies in HSE06, one-shot or self-consistent, against 9 from photoemission on oxides and GaN: 7% off on average (our mark is 10%), and 3 are too large in size; the changes between them are 71% off (mark 50%), and 24 of 27 go the right way. This missed our marks.", "A search with twice the effort, from another seed, found a lower form, by over 0.05 eV a cell, in 3 of 35 of the dopants' depths that keep their phase. The largest gain was 1.05 eV a cell, or 70% of their mean solution energy.", "In PBEsol, Quantum ESPRESSO's energies for each area differ from VASP's by 1.1% on average, in 82 of our bare films.", "On average over the 83 of our bare TiO2 films that had both, one-shot HSE06 differs from self-consistent HSE06 by 1.2% in the energy for each area, -0.04 eV (-0.4%) in the ionisation energy and +0.40 eV (+10.1%) in the gap.", "All these functionals put the anatase, brookite and α-PbO₂-type crystals under rutile, but calorimetry has the first two 27 and 7 meV per cation over it (Ranade et al., 2002), so comparisons of TiO2's phases are biased against rutile.", "A dopant's own empty level may be further off. One-shot gaps are wider than self-consistent ones by 10% in TiO2, 32% in CeO2, and within 5% of them in our other compounds that had both.", "A doped film often has several nearly tied forms, and which is lowest can change the vacuum's step by 1 eV, or as much as its whole size."], "thickness_at_the_crystal's_density_nm": 2.11, "segregation_energy_eV_per_Ce": {"about": "The film's energy with the dopants there, over that with them in its middle.", "in the top layer": {"r²SCAN+rVV10": -1.026, "r²SCAN": -1.001, "PBEsol": -0.855, "LDA": -0.921, "one-shot HSE06": -0.918, "methods_agree_on_the_sign": "yes"}, "in the second layer": {"r²SCAN+rVV10": -0.083, "r²SCAN": -0.079, "PBEsol": -0.08, "LDA": -0.09, "one-shot HSE06": -0.083, "methods_agree_on_the_sign": "yes"}}, "about_the_edges": "Against the vacuum beside each face. The film's own edges are its last filled and first empty levels, wherever in the film they lie.", "the_undoped_film's_own_edges_eV": {"r²SCAN+rVV10": {"top": {"ionisation_energy": 7.69, "electron_affinity": 5.09}, "bottom": {"ionisation_energy": 7.7, "electron_affinity": 5.1}, "gap": 2.6}, "one-shot HSE06": {"top": {"ionisation_energy": 8.38, "electron_affinity": 4.27}, "bottom": {"ionisation_energy": 8.39, "electron_affinity": 4.28}, "gap": 4.11}}, "about_the_sites": "Coordinations are Hoppe's effective ones, with their weighted bond lengths, and charges are Bader's.", "with_the_dopants": {"in the top layer": {"search": "PET-MAD relaxed 177 starts, of which 0 left the phase, and r²SCAN+rVV10 relaxed 1. Of PET-MAD's starts, 3 came from the forms that like dopants or hosts take.", "r²SCAN+rVV10_change_in_the_bonds_far_from_them_A": 0.01, "that_change_in_each_layer_from_the_top_A": [0.27, 0.06, 0.02, 0.01, 0.01, 0.0], "solution_energy_eV_per_Ce": {"r²SCAN+rVV10": 1.085, "r²SCAN": 1.062, "PBEsol": 1.048, "LDA": 1.017, "one-shot HSE06": 0.952, "methods_agree_on_the_sign": "yes"}, "change_from_the_undoped_film_in_the_top's_vacuum_over_the_bottom's_eV": {"r²SCAN+rVV10": -1.47, "r²SCAN": -1.47, "PBEsol": -1.39, "LDA": -1.4}, "the_film's_own_edges_eV": {"r²SCAN+rVV10": {"top": {"ionisation_energy": 6.21, "electron_affinity": 3.96}, "bottom": {"ionisation_energy": 7.69, "electron_affinity": 5.43}, "gap": 2.25}, "one-shot HSE06": {"top": {"ionisation_energy": 6.9, "electron_affinity": 2.73}, "bottom": {"ionisation_energy": 8.38, "electron_affinity": 4.2}, "gap": 4.17}}, "r²SCAN+rVV10_sites": [{"what": "Ce", "depth_under_the_top_layer_A": -0.78, "coordination": 4.8, "bond_A": 2.15, "bader_charge_e": 2.35}]}, "in the second layer": {"search": "PET-MAD relaxed 177 starts, of which 0 left the phase, and r²SCAN+rVV10 relaxed 2. Of PET-MAD's starts, 3 came from the forms that like dopants or hosts take. The others ended +0.21 eV from this one.", "r²SCAN+rVV10_change_in_the_bonds_far_from_them_A": 0.02, "that_change_in_each_layer_from_the_top_A": [0.04, 0.21, 0.09, 0.03, 0.01, 0.01], "solution_energy_eV_per_Ce": {"r²SCAN+rVV10": 2.028, "r²SCAN": 1.985, "PBEsol": 1.824, "LDA": 1.847, "one-shot HSE06": 1.786, "methods_agree_on_the_sign": "yes"}, "change_from_the_undoped_film_in_the_top's_vacuum_over_the_bottom's_eV": {"r²SCAN+rVV10": 0.0, "r²SCAN": 0.0, "PBEsol": 0.0, "LDA": 0.0}, "the_film's_own_edges_eV": {"r²SCAN+rVV10": {"top": {"ionisation_energy": 7.69, "electron_affinity": 5.04}, "bottom": {"ionisation_energy": 7.7, "electron_affinity": 5.05}, "gap": 2.65}, "one-shot HSE06": {"top": {"ionisation_energy": 8.38, "electron_affinity": 3.79}, "bottom": {"ionisation_energy": 8.39, "electron_affinity": 3.8}, "gap": 4.59}}, "r²SCAN+rVV10_sites": [{"what": "Ce", "depth_under_the_top_layer_A": 4.08, "coordination": 5.9, "bond_A": 2.166, "bader_charge_e": 2.38}]}, "in the middle": {"search": "PET-MAD relaxed 177 starts, of which 0 left the phase, and r²SCAN+rVV10 relaxed 2. Of PET-MAD's starts, 3 came from the forms that like dopants or hosts take. The others ended +0.08 eV from this one.", "r²SCAN+rVV10_change_in_the_bonds_far_from_them_A": 0.02, "that_change_in_each_layer_from_the_top_A": [0.01, 0.03, 0.21, 0.1, 0.04, 0.02], "solution_energy_eV_per_Ce": {"r²SCAN+rVV10": 2.111, "r²SCAN": 2.063, "PBEsol": 1.903, "LDA": 1.937, "one-shot HSE06": 1.87, "methods_agree_on_the_sign": "yes"}, "change_from_the_undoped_film_in_the_top's_vacuum_over_the_bottom's_eV": {"r²SCAN+rVV10": -0.03, "r²SCAN": -0.03, "PBEsol": -0.03, "LDA": -0.03}, "the_film's_own_edges_eV": {"r²SCAN+rVV10": {"top": {"ionisation_energy": 7.65, "electron_affinity": 5.01}, "bottom": {"ionisation_energy": 7.69, "electron_affinity": 5.05}, "gap": 2.64}, "one-shot HSE06": {"top": {"ionisation_energy": 8.32, "electron_affinity": 3.96}, "bottom": {"ionisation_energy": 8.36, "electron_affinity": 4.0}, "gap": 4.36}}, "r²SCAN+rVV10_sites": [{"what": "Ce", "depth_under_the_top_layer_A": 7.63, "coordination": 5.9, "bond_A": 2.164, "bader_charge_e": 2.39}]}}, "r²SCAN+rVV10_structure_with_the_dopants_in_the_top_layer": {"cell_A": [[7.549, 0.0, 0.0], [1.887, 5.125, 0.0], [0.0, 0.0, 34.0]], "fractional_positions": {"O": "0.1611 0.3711 0.7937; 0.6738 0.2943 0.7887; 0.5645 0.8438 0.7792; 0.0085 0.8762 0.7740; 0.3509 0.6154 0.7473; 0.8489 0.5972 0.7416; 0.2087 0.1860 0.7234; 0.6999 0.1632 0.7192; 0.1053 0.6101 0.6869; 0.5950 0.5999 0.6866; 0.9561 0.1782 0.6619; 0.4551 0.1766 0.6605; 0.2769 0.8926 0.6439; 0.7782 0.8880 0.6437; 0.1336 0.4588 0.6182; 0.6365 0.4578 0.6170; 0.0295 0.8842 0.5839; 0.5287 0.8834 0.5837; 0.3861 0.4543 0.5577; 0.8861 0.4550 0.5574; 0.2080 0.1663 0.5410; 0.7083 0.1662 0.5407; 0.0658 0.7365 0.5148; 0.5650 0.7373 0.5144; 0.9596 0.1619 0.4808; 0.4589 0.1624 0.4808; 0.8163 0.7332 0.4545; 0.3164 0.7332 0.4544; 0.1386 0.4440 0.4379; 0.6388 0.4441 0.4379; 0.9953 0.0170 0.4115; 0.4955 0.0171 0.4114; 0.8887 0.4442 0.3781; 0.3886 0.4442 0.3781; 0.2452 0.0180 0.3513; 0.7451 0.0182 0.3513; 0.0679 0.7267 0.3352; 0.5680 0.7268 0.3352; 0.9231 0.3063 0.3080; 0.4231 0.3063 0.3080; 0.8135 0.7447 0.2760; 0.3135 0.7446 0.2760; 0.1720 0.3106 0.2476; 0.6720 0.3106 0.2476; 0.9928 0.0274 0.2255; 0.4928 0.0274 0.2254; 0.8457 0.6154 0.2063; 0.3457 0.6155 0.2063", "Ce": "0.2569 0.9845 0.7818", "Ti": "0.7523 0.9770 0.7641; 0.6228 0.5151 0.7458; 0.1132 0.5336 0.7436; 0.1876 0.2533 0.6657; 0.6866 0.2556 0.6624; 0.5454 0.8149 0.6409; 0.0469 0.8157 0.6403; 0.1175 0.5274 0.5618; 0.6176 0.5301 0.5604; 0.4764 0.0928 0.5375; 0.9771 0.0913 0.5371; 0.0481 0.8056 0.4581; 0.5480 0.8072 0.4576; 0.4075 0.3689 0.4347; 0.9077 0.3680 0.4346; 0.9771 0.0901 0.3541; 0.4771 0.0907 0.3539; 0.3377 0.6478 0.3328; 0.8378 0.6473 0.3327; 0.9032 0.3855 0.2480; 0.4032 0.3855 0.2479; 0.2678 0.9276 0.2318; 0.7678 0.9275 0.2317"}}, "run_times": ["a crystal's r²SCAN+rVV10 relaxation in VASP, with steps from PET-MAD, 2 runs (6 atoms): 218 to 370 s each on 8 vCPUs (AMD EPYC, Intel Xeon).", "a search of the faces with the learned potential PET-MAD, 4 runs (36 to 72 atoms): 168 to 471 s each on 16 vCPUs (AMD EPYC, Intel Xeon).", "a film's r²SCAN+rVV10 relaxation in VASP, with steps from PET-MAD (36 atoms): 1,035 s on 16 vCPUs (AMD EPYC).", "a film's r²SCAN+rVV10 relaxation in VASP, with steps from PET-MAD, 7 runs (72 atoms): 890 to 2,242 s each on 32 vCPUs (AMD EPYC, Intel Xeon).", "a search of the dopants' sites with the learned potential PET-MAD, 6 runs (72 atoms): 121 to 183 s each on 32 vCPUs (AMD EPYC, Intel Xeon).", "a search of the dopants' sites with the learned potential PET-MAD, 3 runs (72 atoms): 53 to 74 s each on 8 vCPUs (AMD EPYC).", "a film's single points in VASP, in r²SCAN+rVV10, r²SCAN, PBEsol and the LDA, with Bader's charges by critic2, 4 runs (72 atoms): 1,918 to 2,687 s each on 32 vCPUs (AMD EPYC, Intel Xeon).", "a film's one-shot HSE06 single point in VASP, after one in r²SCAN+rVV10, 4 runs (72 atoms): 1,336 to 2,712 s each on 32 vCPUs (AMD EPYC, Intel Xeon).", "a crystal's single points in VASP, in r²SCAN+rVV10, r²SCAN, PBEsol and the LDA, with Bader's charges by critic2, 2 runs (6 to 12 atoms): 170 to 192 s each on 8 vCPUs (AMD EPYC).", "a crystal's one-shot HSE06 single point in VASP, after one in r²SCAN+rVV10, 3 runs (6 to 12 atoms): 158 to 351 s each on 8 vCPUs (AMD EPYC, Intel Xeon).", "a crystal's r²SCAN+rVV10 relaxation in VASP, with steps from PET-MAD (12 atoms): 352 s on 16 vCPUs (AMD EPYC).", "a crystal's single points in VASP, in r²SCAN+rVV10, r²SCAN, PBEsol and the LDA, with Bader's charges by critic2 (12 atoms): 230 s on 16 vCPUs (AMD EPYC)."]}